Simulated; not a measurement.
{"formula": "Mg3Pt2AuGa3", "space_group": "P-62m", "property": "Bader charges", "method": {"name": "r²SCAN, with Bader's analysis of the density", "program": "our DFT code", "known_error": "In our tests on over 100 crystals, our DFT code's and VASP's mean charges of an element differed by 0.01 e in the median, and by about 0.3 e at most, in perchlorates, where our DFT code's match a calculation with all the electrons."}, "notes": ["A Bader charge is not an oxidation state: in a salt it's usually smaller, and in an alloy it also counts how the atoms share the space.", "Our own script averages the atoms' charges, and gives any maximum of the density on a bond between two like atoms of a non-metal or metalloid to those atoms.", "Electrons between the atoms, as in an electride, count as an atom's unless the density has a maximum there.", "The values leave out spin–orbit coupling."], "values": {"mean_charges_e": {"Mg": 1.62, "Pt": -1.96, "Au": -1.51, "Ga": 0.19}, "mean_basin_volumes_Å3": {"Mg": 5.8, "Pt": 29.3, "Au": 26.0, "Ga": 16.8}}, "structure": {"cell": {"a": 7.215, "c": 3.375}, "sites": [["Mg", "3f", 0.3874, 0, 0], ["Pt", "2d", "1/3", "2/3", 0.5], ["Au", "1a", 0, 0, 0], ["Ga", "3g", 0.7102, 0, 0.5]], "relaxed_in": "r²SCAN", "starting_structure": "a calculated one from the Open Quantum Materials Database"}, "ground_state": {"method": "r²SCAN", "program": "our DFT code", "energy_above_hull_meV_per_atom": 52, "magnetic_order": "none"}, "run_times": {"this_property": ["Our DFT code, r²SCAN single point with Bader charges (9 atoms, 735 k-points): 32 s on 4 vCPUs (AMD EPYC)."]}}